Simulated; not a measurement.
{"material": "amorphous SiO₂/largely crystalline HfO₂ with an oxide layer of 75% Lu and 25% Ga", "family": "dipole layers between amorphous silica and largely crystalline hafnia", "design": {"dopant": "Ga", "codopant": "Lu", "share": 75}, "added_cations_1e14_per_cm2": {"Ga": 1.81, "Lu": 5.44}, "method": "Learned potentials made this structure. NEP89 quenched the two films, and PET-MAD relaxed them, and then, with every mass set to 25 u, melted the middle of the stack at 5000 K, held it at 3200 K for 4.5 ps, cooled it to 1400 K in 9 ps and then to 100 K, and relaxed it. r²SCAN at 500 eV (PAW, Γ point, dipole correction) then relaxed it for up to 12 steps, towards 0.12 eV/Å. Atoms tagged 0 stayed where the potentials put them, and those tagged 2 moved as one body. The undoped stacks' and crystalline oxides' values were calculated beforehand in the DFT code, with the same PAW files. A threshold shift is the vacuum step of a blank, which is the same stack with a layer of HfO₂, less this stack's.", "check_against_measurements": "This method missed its check: for six elements, differences between mean shifts were 0.32 V off, where 0.25 was allowed and predicting no change gives 0.44. That supports a large change's direction, and not its size. The other quantities are unchecked. No measured shift was compared for Ga. No measured shift was compared for Lu.", "limits": "There is no silicon channel, gate metal or fixed charge, and the layer was put at the interface by hand. The potentials have no explicit long-range electrostatics. PET-MAD's energies favour large dipoles more than r²SCAN's do, so it probably exaggerates differences between layers. The slab's free faces can set its gap. The melt's height is fixed by an assumed volume for each oxide, which the added thickness mostly repeats.", "note": "This is one small glass. Its step scatters from glass to glass by 0.6 to 1.2 V, depending on the layer, so only the mean of many is a prediction. A state's shares are as the DFT code divides it among the atoms, and another division would give other shares.", "zero_of_the_shifts": "The blank only adds HfO₂ to HfO₂, which should shift nothing, yet its vacuum step lies 0.26 ± 0.05 V from that of the stack with no layer, for an unknown cause. So the zero of these shifts is unsure by about that much, and those from the blank were mostly more negative than the measured ones. This layer's mean shift is negative from the blank and positive from the stack with no layer, so the calculation doesn't show which way it moves a threshold.", "threshold_shift_of_all_cells_V": {"mean": -0.138, "standard_error": 0.07, "cells": 128, "mean_from_the_stack_with_no_layer": 0.127}, "r2SCAN": {"vacuum_step_hafnia_less_silica_eV": -2.442, "slab_gap_eV": 3.567, "highest_filled_state_shares": {"O": 0.89, "Si": 0.02, "Hf": 0.01, "Ga": 0.0, "Lu": 0.08}, "lowest_empty_state_shares": {"O": 0.39, "Si": 0.0, "Hf": 0.61, "Ga": 0.0, "Lu": 0.0}, "threshold_shift_V": 1.526, "largest_force_left_eV_per_angstrom": 0.116, "dopants": {"Ga": {"effective_coordination_number": 3.95, "oxygen_bond_angstrom": 1.842, "share_of_its_oxygens_on_Si": 0.75, "share_of_its_oxygens_on_Hf": 0.5}, "Lu": {"effective_coordination_number": 5.14, "oxygen_bond_angstrom": 2.184, "share_of_its_oxygens_on_Si": 0.48, "share_of_its_oxygens_on_Hf": 0.69}}, "Si_O_Si_bridges": 38, "oxygens_on_one_Si": 20, "O_O_bonds": 0}, "structure_from_the_learned_potentials": {"cell_angstrom": [10.5, 10.5, 29.0], "elements": "O O O O O O O O O O Si O O Si O Si O Si Si Si O O Si O Si Si O O O O O O O O O Si Si Si Si O O O O Si Si Si Si O O O O O O Si O Si Si Si O Si Si O O O Si O O O O O O O O O Hf O O Hf O O O O Hf Hf O Hf Hf O O O O O O O Hf Hf Hf O O O Hf O O O O Hf O O O O O Hf Hf O O O O Hf O O O Hf Hf O O Hf Hf O O O Hf O Hf O O Hf Hf O Hf O Hf O O O O Ga O O Lu Ga O O O O O Lu Lu O Lu Lu O O O Lu", "tags": "11111101011001100110110011000111111010000000110010101101010001010100000021221212222211112112111112211221111222121222221121212211222221111121221111111111111111111111", "positions_angstrom": [[2.457, 6.371, 12.281], [6.299, 7.196, 16.39], [9.316, 9.758, 10.886], [0.792, 0.824, 10.358], [9.89, 3.44, 10.186], [9.656, 0.619, 13.189], [4.453, 9.65, 6.839], [0.978, 9.242, 12.229], [8.537, 1.467, 6.39], [9.766, 5.939, 11.162], [3.81, 5.98, 11.578], [7.376, 3.233, 5.078], [0.946, 4.693, 7.079], [4.451, 3.419, 13.084], [5.804, 0.192, 10.738], [6.876, 3.673, 9.001], [5.668, 2.308, 6.602], [5.176, 0.623, 12.181], [0.692, 2.474, 10.336], [7.638, 4.477, 6.118], [7.604, 4.652, 10.052], [6.979, 2.108, 9.443], [7.037, 1.801, 5.863], [3.736, 7.984, 8.898], [9.902, 9.747, 12.433], [10.247, 10.26, 9.658], [4.227, 7.091, 6.492], [0.634, 2.072, 6.671], [2.06, 8.692, 6.973], [8.466, 3.616, 13.02], [4.686, 4.874, 12.42], [3.611, 5.543, 9.985], [7.516, 9.624, 15.25], [4.838, 9.656, 15.173], [9.723, 6.823, 16.575], [10.15, 5.696, 7.103], [8.762, 4.828, 13.991], [1.544, 3.213, 7.409], [5.978, 0.838, 9.25], [6.539, 0.26, 5.486], [0.088, 8.867, 8.805], [5.784, 6.479, 8.468], [7.687, 3.846, 7.617], [4.573, 2.698, 7.728], [6.203, 10.487, 14.976], [4.602, 6.784, 9.539], [0.469, 8.68, 7.223], [9.09, 5.178, 5.978], [4.939, 7.134, 11.116], [5.279, 3.87, 8.643], [3.906, 10.216, 12.491], [10.352, 9.984, 6.447], [1.222, 2.692, 11.894], [2.873, 7.097, 15.201], [9.738, 0.863, 8.578], [1.602, 2.384, 13.436], [5.798, 6.813, 6.861], [9.236, 4.956, 10.036], [4.536, 1.378, 8.684], [9.944, 0.983, 6.977], [3.575, 8.362, 7.309], [2.088, 8.299, 14.468], [6.461, 5.6, 6.032], [2.963, 3.227, 13.639], [6.073, 9.755, 6.702], [4.839, 2.228, 12.086], [9.519, 5.755, 8.596], [6.605, 8.215, 6.55], [3.15, 3.108, 7.068], [6.627, 10.364, 8.118], [1.504, 2.949, 8.996], [10.481, 7.232, 6.706], [4.594, 1.335, 22.105], [8.811, 4.086, 15.459], [1.092, 8.056, 23.495], [1.089, 9.31, 21.912], [7.593, 6.059, 14.056], [6.34, 5.472, 22.394], [5.021, 9.729, 17.972], [1.094, 6.585, 22.107], [6.34, 4.097, 23.865], [8.088, 9.312, 21.912], [9.841, 5.474, 22.395], [4.593, 2.805, 23.496], [0.582, 2.889, 14.633], [1.054, 3.898, 19.626], [1.164, 9.638, 19.687], [1.06, 5.557, 18.253], [8.091, 6.588, 22.104], [10.258, 8.173, 19.406], [2.826, 5.296, 20.248], [1.094, 4.059, 21.915], [6.305, 4.815, 20.075], [9.823, 5.264, 20.256], [2.956, 6.407, 18.459], [9.6, 6.528, 18.515], [1.261, 1.505, 16.265], [2.843, 1.657, 23.922], [2.841, 4.098, 23.873], [3.362, 7.613, 16.744], [9.628, 1.339, 18.354], [9.836, 1.659, 23.922], [2.843, 6.909, 23.922], [7.778, 2.256, 18.713], [4.904, 7.224, 19.063], [5.83, 5.612, 14.848], [2.609, 2.735, 19.808], [6.341, 9.349, 23.87], [8.092, 1.34, 22.096], [4.591, 6.587, 22.103], [2.557, 8.135, 19.413], [9.839, 0.222, 22.395], [4.3, 3.69, 19.829], [6.34, 6.906, 23.921], [9.841, 6.908, 23.921], [4.597, 9.312, 21.91], [4.588, 4.06, 21.914], [2.841, 0.223, 22.395], [6.136, 4.721, 16.57], [9.9, 0.118, 20.218], [1.09, 1.335, 22.112], [6.342, 5.952, 18.203], [4.593, 8.056, 23.494], [9.95, 2.719, 19.928], [2.842, 9.35, 23.863], [8.091, 2.806, 23.491], [4.418, 9.096, 19.809], [6.254, 10.289, 20.161], [8.091, 4.064, 21.909], [6.346, 1.656, 23.919], [8.09, 8.057, 23.496], [9.84, 4.1, 23.866], [6.344, 0.22, 22.394], [2.957, 10.455, 20.285], [0.561, 3.0, 17.629], [6.421, 0.754, 18.258], [8.23, 3.856, 19.842], [8.233, 4.974, 18.215], [1.091, 2.808, 23.499], [6.256, 0.61, 13.457], [2.842, 5.47, 22.399], [9.836, 9.35, 23.867], [5.165, 2.302, 18.634], [4.311, 6.777, 14.513], [0.982, 0.25, 17.986], [4.996, 8.51, 16.556], [5.349, 3.612, 14.439], [2.098, 5.762, 15.577], [8.292, 9.116, 19.81], [2.394, 9.732, 13.322], [2.971, 2.297, 16.446], [10.129, 5.734, 14.034], [4.248, 4.833, 18.138], [6.217, 1.217, 16.149], [9.656, 1.292, 16.32], [0.31, 4.798, 16.042], [4.876, 2.965, 16.536], [8.203, 10.328, 18.116], [8.829, 2.031, 14.45], [8.53, 7.815, 15.075], [9.375, 8.423, 13.25], [7.721, 7.328, 18.892], [1.833, 0.867, 14.128], [0.463, 6.947, 12.471]]}, "structure_after_r2SCAN": {"cell_angstrom": [10.5, 10.5, 29.0], "elements": "O O O O O O O O O O Si O O Si O Si O Si Si Si O O Si O Si Si O O O O O O O O O Si Si Si Si O O O O Si Si Si Si O O O O O O Si O Si Si Si O Si Si O O O Si O O O O O O O O O Hf O O Hf O O O O Hf Hf O Hf Hf O O O O O O O Hf Hf Hf O O O Hf O O O O Hf O O O O O Hf Hf O O O O Hf O O O Hf Hf O O Hf Hf O O O Hf O Hf O O Hf Hf O Hf O Hf O O O O Ga O O Lu Ga O O O O O Lu Lu O Lu Lu O O O Lu", "tags": "11111101011001100110110011000111111010000000110010101101010001010100000021221212222211112112111112211221111222121222221121212211222221111121221111111111111111111111", "positions_angstrom": [[2.418, 6.253, 12.249], [6.304, 7.201, 16.105], [9.223, 9.759, 10.822], [0.755, 0.812, 10.374], [9.839, 3.411, 10.124], [9.619, 0.567, 13.12], [4.453, 9.65, 6.839], [0.894, 9.191, 12.098], [8.537, 1.467, 6.39], [9.724, 5.894, 11.153], [3.775, 5.942, 11.524], [7.376, 3.233, 5.078], [0.946, 4.693, 7.079], [4.428, 3.325, 12.919], [5.801, 0.101, 10.678], [6.876, 3.673, 9.001], [5.668, 2.308, 6.602], [5.069, 0.582, 12.032], [0.651, 2.464, 10.292], [7.638, 4.477, 6.118], [7.577, 4.669, 10.048], [6.969, 2.111, 9.471], [7.037, 1.801, 5.863], [3.736, 7.984, 8.898], [9.822, 9.696, 12.353], [10.225, 10.25, 9.644], [4.227, 7.091, 6.492], [0.634, 2.072, 6.671], [2.06, 8.692, 6.973], [8.431, 3.536, 12.834], [4.69, 4.833, 12.357], [3.596, 5.528, 9.936], [7.434, 9.695, 15.015], [4.75, 9.604, 14.928], [9.601, 6.773, 16.37], [10.15, 5.696, 7.103], [8.751, 4.746, 13.802], [1.544, 3.213, 7.409], [5.978, 0.838, 9.25], [6.539, 0.26, 5.486], [0.088, 8.867, 8.805], [5.784, 6.479, 8.468], [7.687, 3.846, 7.617], [4.573, 2.698, 7.728], [6.078, 10.493, 14.791], [4.596, 6.779, 9.521], [0.469, 8.68, 7.223], [9.09, 5.178, 5.978], [4.894, 7.111, 11.116], [5.279, 3.87, 8.643], [3.82, 10.156, 12.333], [10.352, 9.984, 6.447], [1.214, 2.732, 11.825], [2.823, 7.064, 15.074], [9.738, 0.863, 8.578], [1.582, 2.364, 13.343], [5.798, 6.813, 6.861], [9.207, 4.936, 10.004], [4.536, 1.378, 8.684], [9.944, 0.983, 6.977], [3.575, 8.362, 7.309], [1.993, 8.192, 14.284], [6.461, 5.6, 6.032], [2.974, 3.173, 13.574], [6.073, 9.755, 6.702], [4.686, 2.173, 11.845], [9.519, 5.755, 8.596], [6.605, 8.215, 6.55], [3.15, 3.108, 7.068], [6.627, 10.364, 8.118], [1.504, 2.949, 8.996], [10.481, 7.232, 6.706], [4.413, 1.223, 21.842], [8.721, 4.003, 15.273], [0.911, 7.944, 23.232], [0.908, 9.198, 21.649], [7.592, 5.984, 13.849], [6.16, 5.36, 22.132], [4.902, 9.661, 17.748], [0.913, 6.472, 21.844], [6.159, 3.985, 23.602], [7.907, 9.2, 21.649], [9.66, 5.361, 22.132], [4.413, 2.692, 23.234], [0.586, 2.865, 14.539], [0.89, 3.79, 19.402], [0.992, 9.504, 19.425], [0.836, 5.438, 18.055], [7.91, 6.475, 21.842], [10.061, 8.068, 19.208], [2.654, 5.227, 19.954], [0.914, 3.947, 21.652], [6.134, 4.762, 19.825], [9.629, 5.174, 20.024], [2.74, 6.294, 18.032], [9.431, 6.441, 18.293], [1.132, 1.383, 16.072], [2.662, 1.545, 23.659], [2.66, 3.986, 23.61], [3.344, 7.686, 16.53], [9.471, 1.261, 18.137], [9.656, 1.546, 23.659], [2.662, 6.796, 23.66], [7.625, 2.186, 18.483], [4.726, 7.116, 18.782], [5.779, 5.492, 14.503], [2.459, 2.648, 19.601], [6.16, 9.236, 23.607], [7.911, 1.228, 21.833], [4.411, 6.475, 21.84], [2.37, 8.033, 19.039], [9.658, 0.11, 22.133], [4.111, 3.658, 19.568], [6.159, 6.794, 23.659], [9.66, 6.796, 23.658], [4.417, 9.199, 21.647], [4.408, 3.948, 21.651], [2.66, 0.11, 22.132], [5.966, 4.725, 16.276], [9.733, 0.028, 19.969], [0.91, 1.223, 21.849], [6.189, 5.9, 17.936], [4.412, 7.944, 23.232], [9.768, 2.64, 19.715], [2.661, 9.237, 23.601], [7.911, 2.694, 23.228], [4.23, 8.965, 19.528], [6.077, 10.208, 19.935], [7.911, 3.952, 21.646], [6.165, 1.543, 23.656], [7.91, 7.945, 23.233], [9.659, 3.988, 23.603], [6.163, 0.108, 22.131], [2.773, 10.317, 20.036], [0.42, 2.894, 17.452], [6.247, 0.714, 18.063], [8.052, 3.785, 19.584], [8.061, 4.897, 17.956], [0.911, 2.696, 23.236], [6.133, 0.683, 13.311], [2.662, 5.358, 22.136], [9.656, 9.237, 23.604], [5.028, 2.284, 18.406], [4.209, 6.639, 14.356], [0.798, 0.116, 17.748], [4.991, 8.478, 16.318], [5.407, 3.441, 14.219], [2.077, 5.803, 15.764], [8.109, 9.043, 19.545], [2.315, 9.676, 13.17], [2.826, 2.184, 16.342], [10.163, 5.574, 13.9], [4.063, 4.739, 17.829], [6.053, 1.184, 15.976], [9.531, 1.244, 16.107], [0.206, 4.683, 15.897], [4.694, 2.947, 16.323], [8.018, 10.268, 17.868], [8.582, 1.924, 14.278], [8.344, 7.789, 14.962], [9.305, 8.372, 13.169], [7.542, 7.262, 18.634], [1.79, 0.818, 13.974], [0.438, 6.915, 12.415]]}, "run_times": ["melt and quench of 2 cells with the learned potential PET-MAD, 64 runs (164 atoms): 2,304 to 6,166 s each on 4 vCPUs (AMD EPYC, Intel Xeon).", "r²SCAN relaxation, 128 runs (164 atoms): 111 to 1,505 s each on 16 vCPUs (AMD EPYC, Intel Xeon).", "HSE06 single point, 4 runs (164 atoms): 470 to 1,416 s each on 16 vCPUs (AMD EPYC, Intel Xeon)."]}